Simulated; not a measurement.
{"formula": "CsSnI2Br", "space_group": "P4/mmm", "property": "refractive index and optical absorption", "method": {"name": "r²SCAN+rVV10 by independent particles, moved to HSE06's gap, without excitons, local fields, phonons or spin–orbit coupling", "program": "dft", "known_error": "In our tests on 54 crystals with direct gaps over 1.2 eV, it missed the refractive index measured below the gap by 3% on average, while Abbe numbers were about a quarter too high, and absorption near the edge was often only half the measured."}, "notes": ["If p, d or f levels of I form a band edge, spin–orbit coupling mixes them, which can shrink the spread between polarisations.", "The onsets share the error of HSE06's gap. In our tests on 31 oxides and halides of Zn, Cd, Ga, In, Ge, Sn or Sb, HSE06's gap was nearly always narrower than the measured one, by 0.55 eV on average.", "If this is a halide perovskite, its gap with the coupling is far too narrow: in our tests by 0.5 eV with germanium, and in static cubic cells by 1.1 to 2.1 with tin and 1.5 with lead.", "The remaining notes are on the crystal's structure and ground state.", "With spin–orbit coupling a gap in r²SCAN+rVV10 is usually too narrow, so it needn't be nearer the real one than the gap without."], "caution": "Some of these results are doubtful; see the notes after them.", "structure": {"cell": {"a": 6.177, "c": 5.751}, "sites": [["Cs", "1a", 0, 0, 0], ["Sn", "1d", 0.5, 0.5, 0.5], ["I", "2e", 0, 0.5, 0.5], ["Br", "1c", 0.5, 0.5, 0]], "relaxed_in": "r²SCAN+rVV10", "starting_structure": "a calculated one, made by putting other elements into a structure from the Materials Project or the Crystallography Open Database and relaxing it with the learned potential PET-OMat"}, "values": {"refractive_index_at_long_wavelengths": 2.83, "electronic_permittivity": 8.03, "refractive_index_at_589_nm": 2.75, "refractive_index_at_589_nm_by_polarisation": {"across c": 2.79, "along c": 2.74}, "birefringence_at_long_wavelengths": 0.506, "birefringence_at_589_nm": 0.052, "abbe_number": null, "onset_of_direct_absorption_at_1_per_μm_eV": 0.54, "onset_above_band_gap_eV": 0.06, "onset_of_direct_absorption_at_10_per_μm_eV": 1.61, "direct_absorption_at_589_nm_per_μm": 24, "efficiency_of_an_ideal_solar_cell_0.5_μm_thick_by_direct_absorption_percent": 12.7}, "ground_state": {"method": "r²SCAN+rVV10", "program": "dft", "energy_above_hull_meV_per_atom": 25, "magnetic_order": "none"}, "notes_on_the_results": {"notes": ["Every transition is moved up by 0.21 eV, which makes the least direct gap 0.47 eV, as in HSE06. That is also its band gap.", "The transition across r²SCAN+rVV10's least direct gap, at A, is allowed: its Kane energy 2|p|²/m is 7.81 eV, as a mean over polarisations (12 across c and 0.00 along c). That is summed over the 2 transitions within about 0.03 eV of the lowest.", "Some polarisation reaches 1 per μm at 0.51 eV, and at 0.82 eV all of them do, a spread of 0.32 eV. By axis, it is first reached at 0.51 eV across c and 0.82 eV along c.", "Up to 7 eV, the mean ε₂, smoothed by 0.1 eV, has a peak of 6.2 at 2.1 eV.", "Light of 589 nm lies above the direct gap, so the index there is the real part of a complex one, which we haven't tested and which can change fast with the wavelength. The mean index doesn't rise from 656 nm to 486, where it is 3.06 and 2.42, so it has no Abbe number.", "Sunlight (AM1.5G) offers 66.8 mA/cm² above the band gap of 0.47 eV, of which a film 500 nm thick on a mirror, with no reflection at its front, absorbs 63.8. With only the radiative loss of a perfect absorber with that gap, a film's efficiency would be 12.7%.", "Where absorption is strong near so narrow a direct gap, a small error in that gap changes the index greatly, even at long wavelengths. So the index, the permittivity and any birefringence may be far off.", "Spin–orbit coupling, which is left out, narrows the least direct gap by 0.34 eV, and may move the onsets by as much. A solar cell's efficiency could be far from this one.", "Spin–orbit coupling may invert these bands, which would make this spectrum's edge false.", "The remaining notes are on the crystal's structure and ground state.", "The crystal's relaxation began in space group Cm with 5 atoms in the primitive cell, and ended within 0.03 Å of the higher symmetry of space group P4/mmm.", "In r²SCAN+rVV10, a gap as narrow as this crystal's is often half the real one, or less."]}, "run_times": {"this_property": ["HSE06 single point with band energies, 2 runs (5 atoms, 75 k-points): 22 s (bands at 5 k-points) and 41 s (bands at 4 k-points) on 16 vCPUs (Intel Xeon).", "r²SCAN+rVV10 single point with independent-particle optics (5 atoms, 144 k-points, 36-point k-mesh for the optics, 69 bands, k·p interpolation between the k-points): 85 s on 4 vCPUs (Intel Xeon).", "r²SCAN+rVV10 single point with independent-particle optics (5 atoms, 144 k-points, 1 k-point for the optics, 8 empty bands): 49 s on 4 vCPUs (Intel Xeon).", "Together these used 26 vCPU-minutes."]}}